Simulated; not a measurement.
{"formula": "Ti5Fe4Ag", "space_group": "P4/mmm", "property": "magnetic ground state among collinear orders", "method": {"name": "r²SCAN", "program": "dft", "known_error": "On metals of V to Ni other than oxides and halides in our tests, it told rightly whether a magnet has a net moment or is an antiferromagnet in 82 of 96, made strong magnets' net moments 14% too large on average, and gave moments to 13 of 22 that have no magnetic order. Its competing phases and elements may have used any of our builds. Put on one zero, their energies agreed within 0.13 meV per atom in nine of ten, but about one magnetic run in fifty ended in another state."}, "notes": ["The moments are spins alone, and a site's is that within a sphere whose radius is about 0.4 of its atom's shortest bond.", "A label such as Ti1 counts that element's sites, in the structure's order.", "r²SCAN puts the magnetic metals Cr, Fe and Co too low in energy beside many of their compounds, so one that has been made can seem unstable, most of all where that element is among its competing phases.", "Plain r²SCAN's moments in the antiferromagnetic metals that we tested were about right where the measured ones are large, but 1 to 2 μB too high where those are about 2 μB or less. Plain r²SCAN also gives moments, small or large, to many metals that have no magnetic order."], "caution": "Some of these results are doubtful; see the notes after them.", "values": {"magnetic_order": "antiferromagnetic", "kind_of_order_is_decided_in_this_method": true, "net_moment_μB_per_formula_unit": 0.0, "site_moments_μB": {"Ti1": [0.59, -0.59], "Ti2": [0.64, -0.64], "Ti3": [0.52, -0.52], "Fe1": [1.1, -1.1], "Fe2": [1.58, -1.58]}, "list_of_orders": [{"order": "the ground state's order (spins opposed in all of the Fe2–Ti3 pairs at 2.52 Å, all of the Fe1–Ti1 pairs at 2.58 Å, none of the Fe1–Fe1 pairs at 2.98 Å and all of the Ti3–Ti3 pairs at 4.01 Å)", "energy_meV_per_magnetic_atom": -3.2}, {"order": "Fe opposed to Ti (spins opposed in all of the Fe2–Ti3 pairs at 2.52 Å, all of the Fe1–Ti1 pairs at 2.58 Å, none of the Fe1–Fe1 pairs at 2.98 Å and none of the Ti3–Ti3 pairs at 4.01 Å)", "energy_meV_per_magnetic_atom": 0}, {"order": "spins opposed in all of the Fe2–Ti3 pairs at 2.52 Å, 1/5 of the Fe1–Fe1 pairs at 2.98 Å and all of the Ti3–Ti3 pairs at 4.01 Å (0.5 μB on only 4/5 of the Ti and 0.5 to 1.6 μB on Fe)", "energy_meV_per_magnetic_atom": 1.2}]}, "structure": {"cell": {"a": 2.975, "c": 15.791}, "sites": [["Ti", "1a", 0, 0, 0], ["Ti", "2g", 0, 0, 0.1865], ["Ti", "2g", 0, 0, 0.3733], ["Fe", "2h", 0.5, 0.5, 0.094], ["Fe", "2h", 0.5, 0.5, 0.2845], ["Ag", "1d", 0.5, 0.5, 0.5]], "relaxed_in": "r²SCAN", "starting_structure": "a calculated one from the Alexandria database"}, "ground_state": {"method": "r²SCAN", "program": "dft", "energy_above_hull_meV_per_atom": 36}, "notes_on_the_results": {"notes": ["By their coarse meshes of k-points, the list's energies can be several meV off.", "Spins are parallel out to 6.67 Å, and opposed in all of the Fe2–Fe2 pairs at 6.81 Å and in none of the Fe1–Fe1 pairs at 7.28 Å.", "This is the lowest state found from 84 collinear starts. The list's distances and energies, per Fe, are from rougher runs with fewer k-points, on the structure relaxed from parallel spins. With the two compared states relaxed and with the full k-points, this state lies 5.2 meV per Fe below the state that parallel spins led to. Some spins of a parallel start turned over by themselves, so there is no relaxed parallel state to compare with. The list leaves out further states, from +64 up."]}}